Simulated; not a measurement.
{"formula": "LiInVCl6", "space_group": "P-31c", "property": "band gap", "method": {"name": "HSE06, without phonons or spin–orbit coupling", "program": "dft", "known_error": "In our tests on 44 magnetic insulators of 3d metals, HSE06 missed the measured gap, mostly an edge of absorption, by 0.7 eV on average, and was usually too wide."}, "notes": ["Whether the gap is direct is judged in the zone of the magnetic cell, which is twice as large as the crystal's primitive cell and folds its bands.", "Excitations within a partly filled d shell can absorb light far below this gap.", "HSE06 with spin–orbit coupling isn't set up here for magnets.", "Spin–orbit coupling, which is left out, may change this gap.", "The remaining notes are on the crystal's structure and ground state.", "r²SCAN+U can choose the wrong magnetic order, or give one to a crystal that really has none."], "values": {"band_gap_eV": 2.93, "gap_type": "indirect", "least_direct_gap_eV": 2.98, "band_gap_with_spin_orbit_eV": null, "sizes_of_the_largest_moments_within_atomic_spheres_μB": {"V": 2.49}}, "structure": {"cell": {"a": 6.364, "c": 11.652}, "sites": [["Li", "2b", 0, 0, 0], ["In", "2c", "1/3", "2/3", 0.25], ["V", "2d", "2/3", "1/3", 0.25], ["Cl", "12i", 0.0048, 0.3483, 0.629]], "relaxed_in": "r²SCAN+U (U = 1 eV on V)", "starting_structure": "a calculated one from the Alexandria database"}, "ground_state": {"method": "r²SCAN+U", "program": "dft", "energy_above_hull_meV_per_atom": 12, "band_gap_eV": 2.21, "magnetic_order": "antiferromagnetic"}, "run_times": {"this_property": ["HSE06 single point with band energies (36 atoms, 8 k-points, bands at 6 k-points, spin-polarised): 2.4 min on 32 vCPUs (Intel Xeon)."]}}